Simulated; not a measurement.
{"subject": "HfS₂ with Nb on 2.08% of the Hf sites (3.1×10²⁰ cm⁻³)", "series": ["Dopants on 2.08% of the Hf sites of HfS₂ (3.1×10²⁰ cm⁻³)", "Nb on Hf in HfS₂"], "host": {"name": "HfS₂", "space_group": "P-3m1", "conventional_vectors_ang": {"a": [1.815, -3.144, 0.0], "b": [1.815, 3.144, 0.0], "c": [0.0, 0.0, 5.88]}, "about": "Its lattice was relaxed beforehand in our DFT code, with r²SCAN+rVV10. It's the bulk layered crystal, and not a monolayer. Where the cell has several layers, only one holds a dopant.", "conduction_edge_at": "L", "valence_edge_at": "a point 0.17 Å⁻¹ from Γ"}, "cell": {"about": "One neutral dopant in a periodic cell with the undoped lattice, so the dopants form an ordered array, all of them substitutional, with no pairs, clusters or compensating defects. It doesn't show whether so much can be dissolved, or how much of it would be active in a real sample. In particular, one neutral dopant can't form a negative DX centre by taking another's electron.", "formula": "Hf47S96Nb", "nearest_dopants_apart_ang": 14.5, "vectors_ang": [[7.261, 12.576, 0.0], [-7.261, 12.576, 0.0], [0.0, 0.0, 17.64]]}, "structure": {"method": "r²SCAN+rVV10 in VASP 6.6.1 (our patched build), on a k-mesh of 3×3×3, through Γ, with our own optimiser. PBEsol first relaxed 6 starts with no symmetry in a cell of 72 atoms: the dopant on its site, with its neighbours moved out or in, with a bond broken in either of two ways, and shaken. r²SCAN+rVV10 then relaxed the lowest few there, each with the symmetry that it nearly had, and the best once more with no symmetry and a bond stretched. The lowest, and up to three others that might be lower at this concentration, were then relaxed in this cell. A form with less symmetry is taken only if it's lower by about 0.03 eV. In r²SCAN+rVV10, a dopant whose valence differs from the replaced atom's began with a moment, and unless one is given lost it, or was lower without it. A hybrid's own relaxation, which wasn't run, might trap a carrier that this leaves free.", "site": "Hf site, beside 6 S", "point_group": "2/m", "keeps_the_site's_symmetry": false, "dopant's_move_ang": 0.0, "bonds_ang": ["S 2.477", "S 2.477", "S 2.529", "S 2.529", "S 2.529", "S 2.529"], "moment_bohr_magnetons": 1.0, "the_replaced_atom's_bonds_ang": ["S 2.539", "S 2.539", "S 2.539", "S 2.539", "S 2.539", "S 2.539"], "atoms_near_the_dopant_ang": ["Nb 0.000 0.000 0.000", "S 0.000 2.038 1.408", "S 0.000 -2.038 -1.408", "S 1.790 -1.043 1.451", "S 1.790 1.043 -1.451", "S -1.790 -1.043 1.451", "S -1.790 1.043 -1.451", "Hf 3.576 0.000 0.000", "Hf -3.576 0.000 0.000", "Hf -1.820 3.135 -0.031", "Hf 1.820 -3.135 0.031", "Hf 1.820 3.135 -0.031", "Hf -1.820 -3.135 0.031"], "other_forms": [{"energy_over_it_eV": 0.04, "site": "Hf site, beside 6 S", "point_group": "-3m", "keeps_the_site's_symmetry": true, "dopant's_move_ang": 0.0, "bonds_ang": ["S 2.510", "S 2.510", "S 2.510", "S 2.510", "S 2.510", "S 2.510"], "moment_bohr_magnetons": 1.0}], "notes": ["Another site or form lies close, and the other methods might prefer it."]}, "lattice_strain": {"method": "r²SCAN+rVV10 in VASP 6.6.1 (our patched build): the doped cell's stress, less the undoped cell's and corrected for the plane waves' cutoff and the forces left on its atoms, over the host's stiffness. This is the strain that would free the cell, to first order, averaged over the dopant's orientations. It includes the free carriers' own effect. The bands below are at the undoped lattice, and the gap's further change is the undoped host's under this strain, in r²SCAN+rVV10.", "known_error": "Against measured lattices, for 17 dopants in Si, Ge, diamond, GaAs, GaSb and two oxides, the median error in the strain over the dopants' density was 0.25 Å³, or 9%, with every sign right, which passed our check. In those oxides, Nb's in SrTiO₃ was 1% too large, and Sn's in In₂O₃ 37% too small. It has no layered host.", "mean_linear_strain_percent": -0.06, "by_axis_percent": {"across c": -0.087, "along c": -0.006}, "linear_strain_over_the_dopants'_density_ang3": -1.94, "gap's_further_change_eV": -0.006}, "bands": {"method": "Each method is a self-consistent run in VASP 6.6.1 (our patched build) on the structure above, with a Gaussian smearing of 0.08 eV and no spin–orbit coupling. Our own script unfolds its orbitals by projecting them on the host's Bloch states. A doped cell's band edge is where most of the weight of the host's edge state has gone, so the dopant's own states may lie in the gap beyond it. Where the dopant splits degenerate states, an edge or valley is the mean of those that fold onto one k-point of the cell. Changes are from the same cell with no dopant, and an edge's own shift is against the mean potential at the cores of the host's atoms beyond the dopant's neighbours. A share on an atom is that of the weight within all the atoms' spheres. Carriers count as free where over half of their orbital (or 35%, if that gives a whole number of them) lies on the host's few states nearest the edge, or nearly all on its nearest dozen, and the edge itself holds some. Two filled orbitals that share one such state evenly count as one. The plane waves reach 330 eV, with the PAW files Hf_pv, Nb_sv and S_GW. Levels are from the doped cell's valence edge, and their ranges are over the k-points that were run. The dopant's own are the states with over a quarter of their weight on it, within the energies that were looked at.", "known_error": "Which of a dopant's carriers are bound, and its own levels, weren't checked against measurements, and one dopant in a cell can't be a mixture of charge states. Mo on 6.25% of In₂O₃'s In sites has no free electrons here in HSE06, though measured Mo-doped films have 2 to 5×10²⁰ cm⁻³. In our tests on F in ZnO and Al in Si, a cutoff of 620 eV with finer grids moved the meta-GGAs' change of gap, Fermi level and mass by at most 1%. For Al in 54 atoms of Si, a finer k-mesh moved HSE06's by 3%, 1% and under 1%. The array's shape matters. For 147 dopants in two shapes of cell, scaled to one concentration, r²SCAN's change of gap differed by a median of 0.012 eV (28% of it), and for one in ten by over 0.04 eV, or more than its own size. ", "r²SCAN, a meta-GGA": {"k_mesh": "3×3×3, through Γ", "spin": "It was started with a moment, and the array's moments are all parallel. An edge's level is the two spins' mean.", "outcome": "It gives no free carriers.", "moment_bohr_magnetons": {"cell": 1.0, "in_the_dopant's_sphere": 0.61, "in_its_neighbours'": 0.03}, "undoped_gap_eV": 1.388, "gap_change_eV": -0.01, "conduction_edge": {"shift_eV": -0.013, "weight_kept_percent": 69, "on_the_dopant_percent": 9.7, "split_in_the_majority_spin_between": [{"shift_eV": -0.286, "weight_percent": 8}, {"shift_eV": -0.244, "weight_percent": 10}, {"shift_eV": 0.035, "weight_percent": 69}], "minority_spin_over_majority_eV": -0.097}, "valence_edge": {"shift_eV": -0.003, "weight_kept_percent": 100, "on_the_dopant_percent": 0.0, "minority_spin_over_majority_eV": 0.002}, "gap_between_the_cell's_filled_and_empty_bands_at_the_k_points_run_eV": 0.274, "conduction_band_at_the_level_that_one_electron_for_each_dopant_would_reach": {"slope_over_the_undoped_band's": 0.99, "at_each_pair_of_k_points": [0.99, 1.0, 0.99], "with_only_the_seven_nearest_put_down_to_the_array": 0.98, "with_the_array's_own_slowing": 0.97, "weight_kept_percent": 89, "on_the_dopant_percent": 3.4, "mostly_in_its_shell": "d", "on_the_replaced_atom_when_undoped_percent": 1.7}, "impurity_bands_in_the_gap": [{"spin": "majority", "mean_eV": 0.78, "range_eV": [0.69, 0.83], "filled_percent": 100, "on_the_dopant_percent": 60, "on_its_neighbours_percent": 17, "can_hold_electrons": 1}, {"spin": "majority", "mean_eV": 1.24, "range_eV": [1.1, 1.34], "filled_percent": 0, "on_the_dopant_percent": 53, "on_its_neighbours_percent": 14, "can_hold_electrons": 2}], "dopant's_own_levels": [{"shell": "d", "lies": "in the gap", "spin": "majority", "mean_eV": 0.79, "range_eV": [0.69, 0.83], "filled_percent": 100, "on_the_dopant_percent": 60}, {"shell": "d", "lies": "in the gap", "spin": "majority", "mean_eV": 1.25, "range_eV": [1.11, 1.32], "filled_percent": 0, "on_the_dopant_percent": 54}, {"shell": "d", "lies": "in the conduction band", "spin": "minority", "mean_eV": 1.45, "range_eV": [1.28, 1.53], "filled_percent": 0, "on_the_dopant_percent": 40}], "energies_looked_at_eV": [-1.2, 2.5], "notes": ["The cell's own gap is narrower than that between these edges, since other states lie between them."]}, "TASK, a meta-GGA made for band gaps": {"k_mesh": "3×3×3, through Γ", "spin": "It was started with a moment, and the array's moments are all parallel. An edge's level is the two spins' mean.", "outcome": "It gives no free carriers.", "moment_bohr_magnetons": {"cell": 1.0, "in_the_dopant's_sphere": 0.71, "in_its_neighbours'": -0.04}, "undoped_gap_eV": 1.941, "gap_change_eV": 0.004, "conduction_edge": {"shift_eV": 0.002, "weight_kept_percent": 67, "on_the_dopant_percent": 6.6, "split_in_the_minority_spin_between": [{"shift_eV": -0.121, "weight_percent": 34}, {"shift_eV": -0.016, "weight_percent": 32}, {"shift_eV": 0.052, "weight_percent": 29}], "minority_spin_over_majority_eV": -0.057}, "valence_edge": {"shift_eV": -0.002, "weight_kept_percent": 100, "on_the_dopant_percent": 0.0, "minority_spin_over_majority_eV": 0.0}, "gap_between_the_cell's_filled_and_empty_bands_at_the_k_points_run_eV": 0.389, "conduction_band_at_the_level_that_one_electron_for_each_dopant_would_reach": {"slope_over_the_undoped_band's": 0.98, "at_each_pair_of_k_points": [0.98, 0.98, 0.98], "with_only_the_seven_nearest_put_down_to_the_array": 0.97, "with_the_array's_own_slowing": 0.96, "weight_kept_percent": 89, "on_the_dopant_percent": 4.2, "mostly_in_its_shell": "d", "on_the_replaced_atom_when_undoped_percent": 1.7}, "impurity_bands_in_the_gap": [{"spin": "majority", "mean_eV": 1.01, "range_eV": [0.94, 1.05], "filled_percent": 100, "on_the_dopant_percent": 63, "on_its_neighbours_percent": 18, "can_hold_electrons": 1}, {"spin": "majority", "mean_eV": 1.54, "range_eV": [1.44, 1.61], "filled_percent": 0, "on_the_dopant_percent": 62, "on_its_neighbours_percent": 15, "can_hold_electrons": 2}], "dopant's_own_levels": [{"shell": "d", "lies": "in the gap", "spin": "majority", "mean_eV": 1.01, "range_eV": [0.94, 1.05], "filled_percent": 100, "on_the_dopant_percent": 63}, {"shell": "d", "lies": "in the gap", "spin": "majority", "mean_eV": 1.54, "range_eV": [1.44, 1.59], "filled_percent": 0, "on_the_dopant_percent": 62}, {"shell": "d", "lies": "in the conduction band", "spin": "minority", "mean_eV": 1.98, "range_eV": [1.81, 2.06], "filled_percent": 0, "on_the_dopant_percent": 43}], "energies_looked_at_eV": [-1.1, 3.0], "notes": ["The cell's own gap is narrower than that between these edges, since other states lie between them."]}, "LAK, a meta-GGA made for gaps and bonding": {"k_mesh": "3×3×3, through Γ", "spin": "It was started with a moment, and the array's moments are all parallel. An edge's level is the two spins' mean.", "outcome": "It gives no free carriers.", "moment_bohr_magnetons": {"cell": 1.0, "in_the_dopant's_sphere": 0.66, "in_its_neighbours'": 0.01}, "undoped_gap_eV": 1.62, "gap_change_eV": -0.014, "conduction_edge": {"shift_eV": -0.016, "weight_kept_percent": 67, "on_the_dopant_percent": 9.7, "split_in_the_minority_spin_between": [{"shift_eV": -0.117, "weight_percent": 34}, {"shift_eV": -0.008, "weight_percent": 33}, {"shift_eV": 0.049, "weight_percent": 28}], "minority_spin_over_majority_eV": -0.095}, "valence_edge": {"shift_eV": -0.002, "weight_kept_percent": 100, "on_the_dopant_percent": 0.0, "minority_spin_over_majority_eV": 0.001}, "gap_between_the_cell's_filled_and_empty_bands_at_the_k_points_run_eV": 0.494, "conduction_band_at_the_level_that_one_electron_for_each_dopant_would_reach": {"slope_over_the_undoped_band's": 0.98, "at_each_pair_of_k_points": [0.99, 0.98, 0.98], "with_only_the_seven_nearest_put_down_to_the_array": 0.98, "with_the_array's_own_slowing": 0.97, "weight_kept_percent": 91, "on_the_dopant_percent": 2.8, "mostly_in_its_shell": "d", "on_the_replaced_atom_when_undoped_percent": 1.7}, "impurity_bands_in_the_gap": [{"spin": "majority", "mean_eV": 0.76, "range_eV": [0.68, 0.8], "filled_percent": 100, "on_the_dopant_percent": 62, "on_its_neighbours_percent": 18, "can_hold_electrons": 1}, {"spin": "majority", "mean_eV": 1.42, "range_eV": [1.29, 1.52], "filled_percent": 0, "on_the_dopant_percent": 57, "on_its_neighbours_percent": 14, "can_hold_electrons": 2}], "dopant's_own_levels": [{"shell": "d", "lies": "in the gap", "spin": "majority", "mean_eV": 0.76, "range_eV": [0.68, 0.8], "filled_percent": 100, "on_the_dopant_percent": 62}, {"shell": "d", "lies": "in the gap", "spin": "majority", "mean_eV": 1.42, "range_eV": [1.29, 1.5], "filled_percent": 0, "on_the_dopant_percent": 57}, {"shell": "d", "lies": "in the conduction band", "spin": "minority", "mean_eV": 1.66, "range_eV": [1.5, 1.74], "filled_percent": 0, "on_the_dopant_percent": 41}], "energies_looked_at_eV": [-1.2, 2.7], "notes": ["The cell's own gap is narrower than that between these edges, since other states lie between them."]}, "no_result": {"HSE06": "It wasn't run in this cell."}, "agreement": "The methods agree on the number of free carriers. At the undoped lattice the gap narrows in r²SCAN and LAK, and changes by no more than 0.01 eV in TASK."}, "run_times": ["PBEsol relaxation of a doped cell in VASP, 6 runs (72 atoms): 631 to 2,042 s each on 16 vCPUs (AMD EPYC, Intel Xeon).", "r²SCAN+rVV10 relaxation of a doped cell in VASP, 9 runs (72 to 144 atoms): 851 to 14,113 s each on 32 vCPUs (AMD EPYC, Intel Xeon).", "r²SCAN bands of the doped cell in VASP (144 atoms): 10,177 s on 32 vCPUs (AMD EPYC).", "r²SCAN bands of the undoped cell in VASP (144 atoms): 2,884 s on 32 vCPUs (Intel Xeon).", "TASK bands of the doped cell in VASP (144 atoms): 8,102 s on 32 vCPUs (AMD EPYC).", "TASK bands of the undoped cell in VASP (144 atoms): 3,398 s on 32 vCPUs (AMD EPYC).", "LAK bands of the doped cell in VASP (144 atoms): 11,503 s on 32 vCPUs (AMD EPYC).", "LAK bands of the undoped cell in VASP (144 atoms): 3,778 s on 32 vCPUs (AMD EPYC).", "r²SCAN+rVV10 stress of the doped cell in VASP (144 atoms): 18,383 s on 32 vCPUs (Intel Xeon).", "r²SCAN+rVV10 stress of the undoped cell in VASP (144 atoms): 5,462 s on 32 vCPUs (AMD EPYC)."]}